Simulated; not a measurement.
{"formula": "Cs4InSbCl12", "space_group": "P4/mmm", "property": "spin–orbit splittings at the band edges", "method": {"name": "r²SCAN with spin–orbit coupling", "program": "dft", "known_error": "In our tests on 11 semiconductors with no atom heavier than tellurium, r²SCAN's split-off energies were typically 5% under the measured ones (in Carrier and Wei, arXiv:cond-mat/0403409), while its gaps are usually too narrow, and its spin splittings have had only one test against measurement (Sakano et al., arXiv:1205.3005)."}, "notes": ["The bands, and so the gap, were made self-consistent with spin–orbit coupling, with no atom moved.", "The crystal has an inversion, which with time reversal keeps every level twofold, so no band's spins are split.", "The remaining notes are on the crystal's structure and ground state.", "The gap of a halide in r²SCAN+rVV10 is typically 25 to 35% too narrow, by our tests."], "structure": {"cell": {"a": 7.31, "c": 10.177}, "sites": [["Cs", "4i", 0, 0.5, 0.2302], ["In", "1a", 0, 0, 0], ["Sb", "1d", 0.5, 0.5, 0.5], ["Cl", "2g", 0, 0, 0.2505], ["Cl", "2h", 0.5, 0.5, 0.2651], ["Cl", "4j", 0.2445, 0.2445, 0], ["Cl", "4k", 0.268, 0.268, 0.5]], "relaxed_in": "r²SCAN+rVV10", "starting_structure": "a calculated one from the Materials Project"}, "values": {"r²SCAN_gap_without_the_coupling_eV": 1.29, "r²SCAN_gap_with_the_coupling_eV": 1.29, "valence_top_at": "Γ", "conduction_bottom_at": "Γ", "valence_spin_splitting_meV": 0, "valence_spin_splitting_coefficient_α_eV_Å": 0, "conduction_spin_splitting_meV": 0, "conduction_spin_splitting_coefficient_α_eV_Å": 0}, "ground_state": {"method": "r²SCAN+rVV10", "program": "dft", "energy_above_hull_meV_per_atom": 0, "magnetic_order": "none"}, "notes_on_the_results": {"notes": ["Without the coupling, neither edge is a threefold level that lies clear of the other bands, so no split-off energy is given."]}, "run_times": {"this_property": ["r²SCAN single point, 2 runs (18 atoms): 21 s (36 k-points) and 27 s (72 k-points) on 4 vCPUs (Intel Xeon).", "r²SCAN single point with band energies (18 atoms, 36 k-points, bands at 29 k-points): 6 s on 16 vCPUs (AMD EPYC).", "r²SCAN single point with band energies (18 atoms, 36 k-points, bands at 3 k-points): 25 s on 4 vCPUs (Intel Xeon).", "r²SCAN+SOC single point with band energies (18 atoms, 36 k-points, with a search for the band edges over many further k-points): 13 s on 16 vCPUs (AMD EPYC).", "Together these used 9.9 vCPU-minutes."]}}